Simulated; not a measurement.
{"formula": "Ac2P3N7", "space_group": "C2/c", "property": "refractive index and optical absorption", "method": {"name": "r²SCAN by independent particles, moved to HSE06's gap, without excitons, local fields, phonons or spin–orbit coupling", "program": "dft", "known_error": "In our tests on 54 crystals with direct gaps over 1.2 eV, it missed the refractive index measured below the gap by 3% on average, while Abbe numbers were about a quarter too high, and absorption near the edge was often only half the measured."}, "notes": ["Coordinates of k are in the reciprocal axes of the conventional cell.", "The remaining notes are on the crystal's structure and ground state.", "The gap in r²SCAN is typically 20 to 30% too narrow, by our tests."], "structure": {"cell": {"a": 7.937, "b": 10.694, "c": 7.9, "beta": 110.74}, "sites": [["Ac", "8f", 0.2294, 0.0442, 0.478], ["P", "4e", 0, 0.745, 0.25], ["P", "8f", 0.1156, 0.271, 0.1335], ["N", "4e", 0, 0.3397, 0.25], ["N", "8f", 0.0308, 0.3427, 0.9306], ["N", "8f", 0.1085, 0.124, 0.1329], ["N", "8f", 0.1776, 0.1656, 0.7716]], "relaxed_in": "r²SCAN", "starting_structure": "a guess, made by putting other elements into another crystal's structure, and relaxing or resizing it with learned potentials"}, "values": {"refractive_index_at_long_wavelengths": 2.18, "electronic_permittivity": 4.75, "refractive_index_at_589_nm": 2.22, "refractive_index_at_589_nm_by_polarisation": {"nearly perpendicular to the bc plane": 2.19, "at 6° from c": 2.21, "along b": 2.28}, "birefringence_at_long_wavelengths": 0.08, "birefringence_at_589_nm": 0.089, "abbe_number": 36, "onset_of_direct_absorption_at_1_per_μm_eV": 4.6, "onset_above_band_gap_eV": 0.37, "onset_of_direct_absorption_at_10_per_μm_eV": 5.1, "direct_absorption_at_589_nm_per_μm": 0, "efficiency_of_an_ideal_solar_cell_0.5_μm_thick_by_direct_absorption_percent": 0.0}, "ground_state": {"method": "r²SCAN", "program": "dft", "energy_above_hull_meV_per_atom": 0, "magnetic_order": "none"}, "notes_on_the_results": {"notes": ["Every transition is moved up by 0.80 eV, which makes the least direct gap 4.44 eV, as in HSE06. The band gap in HSE06 is 4.23 eV, and without phonons nothing is absorbed between the two.", "The transition across r²SCAN's least direct gap, at a point near k = (0.09, 0, −0.31), is forbidden or nearly so: its Kane energy 2|p|²/m is under 0.01 eV. The first transition at that point whose mean Kane energy is 1 eV or more lies 2.05 eV higher.", "Some polarisation reaches 1 per μm at 4.58 eV, and at 4.67 eV all of them do, a spread of 0.09 eV. The first polarisation lies at 25° from c and the last along b, 90° apart.", "Up to 11 eV, the mean ε₂, smoothed by 0.1 eV, has a peak of 7.5 at 9.7 eV.", "The onsets share the error of HSE06's gap. In our tests on crystals other than halides to which it gave 4 to 6 eV, HSE06 missed 14 measured band gaps by 0.4 eV on average, nearly always too narrow, and 28 edges of absorption by as much, either way."]}, "run_times": {"this_property": ["HSE06 single point with band energies (24 atoms, 3×3×3 k-mesh, bands at 11 k-points): 37 s on 32 vCPUs (Intel Xeon).", "r²SCAN single point with independent-particle optics, 2 runs (24 atoms, 63 k-points): 73 s (1 k-point for the optics, 89 empty bands) and 24 min (117 empty bands, k·p interpolation between the k-points) on 4 vCPUs (Intel Xeon).", "Together these used 2.0 vCPU-hours."]}}